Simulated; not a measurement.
{"formula": "TlSc3(BO3)4", "space_group": "R32", "property": "effective masses", "method": {"name": "r²SCAN without spin–orbit coupling or phonons, as the bare bands' conductivity masses, averaged over each edge's carriers at 300 K", "program": "The DFT code and BoltzTraP2 26.3.1"}, "notes": ["A carrier's mass is the harmonic mean over directions.", "The distance to the next band is the least at one k-point, among the states within 0.1 eV of the edge.", "The remaining notes are on the crystal's structure and ground state.", "The gap in r²SCAN is typically 20 to 30% too narrow, by our tests."], "caution": "Some of these results are doubtful; see the notes after them.", "values": {"electron_mass_mₑ": 0.79, "electron_masses_by_direction_mₑ": {"in the ab plane": 0.7, "along c": 1.1}, "electron_density_of_states_mass_mₑ": 0.77, "effective_density_of_conduction_states_at_300_K_per_cm3": 1.7e+19, "conduction_bottom_at": "Γ", "distance_to_the_next_conduction_band_eV": 3.67, "hole_mass_mₑ": 5.6, "hole_masses_by_direction_mₑ": {"in the ab plane": 5.0, "along c": 7.1}, "hole_density_of_states_mass_mₑ": 11, "effective_density_of_valence_states_at_300_K_per_cm3": 9.6e+20, "valence_top_at": "Γ", "distance_to_the_next_valence_band_eV": 0.14}, "structure": {"cell": {"a": 9.768, "c": 7.836}, "sites": [["Tl", "3a", 0, 0, 0], ["Sc", "9d", 0.546, 0, 0], ["B", "3b", 0, 0, 0.5], ["B", "9e", 0.4571, 0, 0.5], ["O", "9e", 0.5962, 0, 0.5], ["O", "9e", 0.8597, 0, 0.5], ["O", "18f", 0.0162, 0.2069, 0.1745]], "relaxed_in": "r²SCAN", "starting_structure": "a calculated one from the Alexandria database"}, "ground_state": {"method": "r²SCAN", "program": "dft", "energy_above_hull_meV_per_atom": 21, "magnetic_order": "none"}, "notes_on_the_results": {"notes": ["The gap of these bands, 1.69 eV, is well under HSE06's with spin–orbit coupling, 2.83, so their edges may be other states than the real ones, or have other shapes."], "on_the_method": {"known_error": "We have no test on bands as narrow as its holes', whose masses depend strongly on the functional, and whose real carriers often hop as small polarons."}}, "run_times": {"this_property": ["r²SCAN single point with band energies, 3 runs (20 atoms, 54 k-points): from 20 s (bands at 1 k-point) to 31 s (bands at 44 k-points) on 4 vCPUs (Intel Xeon), summing to 82 s.", "r²SCAN single point with band energies, 3 runs (20 atoms, 54 k-points): from 26 s (bands at 206 k-points) to 43 s (bands at 320 k-points) on 16 vCPUs (Intel Xeon), summing to 95 s.", "BoltzTraP2, band interpolation and Boltzmann transport (20 atoms, 5 bands, 266 irreducible k-points): 5 s on 4 vCPUs (Intel Xeon).", "Together these used 31 vCPU-minutes."]}}